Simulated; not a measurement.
{"property": "adsorption energy beyond DFT", "adsorbate": "ZnEt2", "adsorbate_name": "diethylzinc", "adsorbate_formula": "C4H10Zn", "surface": "a free monolayer of MoS₂", "series": ["Adsorption of ZnEt2 on layered materials, changing the material"], "definition": "The energy of the slab with one adsorbate, less those of the relaxed clean slab and the free adsorbate, so that a negative one means binding. It has no zero-point, thermal or spin–orbit term.", "slab": "The sheet has the bulk crystal's lattice, and one atom is held so that it can't drift. Its cell has 32 S and 16 Mo, and one adsorbate on one side, which is 0.72 per nm².", "structures": "A value beyond DFT is from single points on r²SCAN+rVV10's lattice and structures, and not at its own minimum. The structure with the adsorbate is the lowest found in which it stays whole, from poses that learned potentials proposed. No atom of it is within bonding distance of the surface, and it has no ordinary hydrogen bond.", "methods": {"RPA": "Exact exchange and the RPA's correlation on PBEsol's orbitals, with PAW, cutoffs of 570 eV for the orbitals and 200 eV for the response, and the DFT code's own corrections for that cutoff and for the mesh. It takes the whole slab, without spin, in a cell 18 Å high, with the k-point (0.5, 0.5), and the free adsorbate in a box. rSE adds renormalised single excitations.", "the functionals": "Plane-wave PAW DFT, with a dipole correction and Gaussian smearing of 0.01 eV, extrapolated to none. r²SCAN+rVV10 relaxed the slabs at a cutoff of 570 eV with a shifted 2×2 mesh. rev-vdW-DF2, RPBE-D3, HSE06-D3 and ωB97M-V are self-consistent single points on those structures, at 510 eV (570 for ωB97M-V). D3 is the dftd3 library's, with zero damping for RPBE and Becke–Johnson damping for HSE06. The free adsorbate is in a box, at Γ, relaxed from a conformer that the learned potential OrbMol chose. The DFT code's cutoffs are the middle of a smooth edge, and its single points have its search for lower electronic states. The slab's runs have no spin, and that with the adsorbate was tested for a magnetic state."}, "known_errors": {"beyond DFT": "This sort of face and adsorbate is unchecked against measurements. In 76 adsorptions on covalent faces, mostly weak ones (with a median of 0.4 eV), correcting a cluster to CCSD(T) moved RPA+rSE by 0.03 eV (6%) on average, and the RPA alone lay 0.09 eV (17%) from the result. In tests of convergence alone, a finer mesh or a higher response cutoff moved the RPA by 0.01 eV (1%) on average.", "the functionals": "Against 9 measured energies of hydrocarbons, N₂ and CO on graphite or graphene, r²SCAN+rVV10 passed our check. It missed them by 0.01 eV on average (3% of their mean), and changes between like cases by 0.02 eV (7%). The other methods' errors in the energies were 6% in rev-vdW-DF2 and 6% in RPBE-D3. None of those adsorbates had Zn, so this case counts as unchecked. In 76 adsorptions of molecules on silicon and, less often, its oxide and nitride, mostly weak ones, the mean differences from our values corrected to CCSD(T) were 8% (0.05 eV) for r²SCAN+rVV10, 10% for rev-vdW-DF2, 12% for ωB97M-V, 15% for RPBE-D3 and 17% for HSE06-D3. In 70 random cases, two searches that were at least as thorough as this one differed by over 0.05 eV in five (by up to 1.2 eV, or about 50%), and in a sixth only one of them found a minimum with the molecule whole. So a lower structure is missed in a few per cent or more. In 25 cases, 1.3 to 2 times the area moved the energy by 0.02 eV on average (1%), and 0.19 at most. In 27 cases on nine crystalline faces, a slab half as thick again moved it by 0.01 eV on average (1%) and 0.08 at most, but on rutile TiO₂(110) the thickness moved it by up to 0.3 eV (12%)."}, "adsorption_energy_eV": {"RPA+rSE": -0.51, "RPA": -0.39, "r²SCAN+rVV10": -0.51, "rev-vdW-DF2": -0.47, "RPBE-D3": -0.61, "HSE06-D3": -0.74, "ωB97M-V": -0.6}, "agreement": "All the methods agree on the sign.", "parts_of_RPA+rSE_eV": {"without_correlation": 0.61, "RPA_correlation": -1.0, "single_excitations": -0.12}, "structure": {"about": "In Å, from the slab's nearest atom, with z along the outward normal.", "cell_ang": [[12.693, 0.0, 0.0], [-6.346, 10.992, 0.0], [0.0, 0.0, 27.0]], "adsorbate": ["Zn 0.00 -2.72 3.19", "C -2.83 -3.37 3.38", "C -1.44 -4.00 3.27", "H -3.63 -4.13 3.36", "H -2.95 -2.80 4.30", "H -3.04 -2.69 2.55", "H -1.39 -4.65 2.39", "H -1.26 -4.66 4.13", "C 2.84 -2.03 3.37", "C 1.44 -1.42 3.27", "H 3.06 -2.69 2.53", "H 3.62 -1.26 3.38", "H 2.97 -2.62 4.29", "H 1.25 -0.77 4.14", "H 1.37 -0.77 2.40"], "nearest_atoms_of_the_slab": ["S 0.00 0.00 0.00", "S 0.01 -5.50 0.00", "S 1.59 -2.75 0.00", "S -1.58 -2.74 0.00", "S 4.77 -2.75 0.00", "S -4.75 -2.75 0.00", "S 3.18 0.00 0.01", "S -3.17 -5.50 0.01", "S -3.17 0.00 0.00", "S 3.18 -5.50 0.00"]}, "run_times": ["the RPA on PBEsol's orbitals, in the DFT code, 2 runs (48 to 63 atoms): 44 to 45 s each on one H200.", "the RPA on PBEsol's orbitals, for the free adsorbate, in the DFT code (15 atoms): 88 s on one H200."]}